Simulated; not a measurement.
{"formula": "CuNO3", "space_group": "R-3c", "property": "effective masses", "method": {"name": "r²SCAN without spin–orbit coupling or phonons, as the bare bands' conductivity masses, averaged over each edge's carriers at 300 K", "program": "The DFT code and BoltzTraP2 26.3.1"}, "notes": ["A carrier's mass is the harmonic mean over directions.", "The distance to the next band is the least at one k-point, among the states within 0.1 eV of the edge.", "Coordinates of k are in the reciprocal axes of the conventional cell.", "The remaining notes are on the crystal's structure and ground state.", "r²SCAN binds monovalent Cu in oxides too weakly against divalent Cu and the metal, by about 0.1 eV for each Cu atom in our test against measurement. So it makes Cu₂O unstable against CuO and Cu, though the real one is stable.", "r²SCAN puts Cu's and Ag's filled d levels too high, so such a compound's gap is typically 0.8 to 1.5 eV too narrow, and can close."], "caution": "Some of these results are doubtful; see the notes after them.", "values": {"electron_mass_mₑ": 2.1, "electron_masses_by_direction_mₑ": {"in the ab plane": 1.6, "along c": 4.5}, "electron_density_of_states_mass_mₑ": 3.4, "effective_density_of_conduction_states_at_300_K_per_cm3": 1.6e+20, "conduction_bottom_at": "near k = (0, 0, 1.36)", "distance_to_the_next_conduction_band_eV": 0.0, "hole_mass_mₑ": 2.7, "hole_masses_by_direction_mₑ": {"in the ab plane": 2.5, "along c": 3.4}, "hole_density_of_states_mass_mₑ": 4.1, "effective_density_of_valence_states_at_300_K_per_cm3": 2.1e+20, "valence_top_at": "Γ", "distance_to_the_next_valence_band_eV": 0.0}, "structure": {"cell": {"a": 4.684, "c": 15.66}, "sites": [["Cu", "6b", 0, 0, 0], ["N", "6a", 0, 0, 0.25], ["O", "18e", 0.2713, 0, 0.25]], "relaxed_in": "r²SCAN", "starting_structure": "a calculated one from the Open Quantum Materials Database"}, "ground_state": {"method": "r²SCAN", "program": "dft", "energy_above_hull_meV_per_atom": 164, "magnetic_order": "none"}, "notes_on_the_results": {"notes": ["Two bands meet at the valence top, to within 5 meV.", "The gap of these bands, 0.49 eV, is well under HSE06's with spin–orbit coupling, 1.56, so their edges may be other states than the real ones, or have other shapes."], "on_the_method": {"known_error": "These bands' gap is far from HSE06's, which our tests don't cover, and a light band's mass can then be off by a factor of two or more."}}, "run_times": {"this_property": ["r²SCAN single point with band energies, 4 runs (10 atoms, 245 k-points): from 7 s (bands at 18 k-points) to 13 s (bands at 195 k-points) on 4 vCPUs (AMD EPYC), summing to 39 s.", "r²SCAN single point with band energies, 3 runs (10 atoms, 245 k-points): from 6 s (bands at 320 k-points) to 8 s (bands at 256 k-points) on 16 vCPUs (AMD EPYC), summing to 21 s.", "BoltzTraP2, band interpolation and Boltzmann transport (10 atoms, 6 bands, 509 irreducible k-points): 46 s on 4 vCPUs (AMD EPYC).", "Together these used 11 vCPU-minutes."]}}